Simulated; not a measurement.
{"material": "amorphous Ta₃₆Bi₁₄Te₅₀ oxide", "nominal_atomic_percent": {"Bi": 4.5, "O": 67.85, "Ta": 11.58, "Te": 16.08}, "how_its_cells_were_made": "The learned potential PET-MAD-S 1.6 cooled 6 melts of about 100 atoms (starting temperature 3700 to 4200 K) at 80 to 92 K/ps, with its pressure corrected to DFT's, to 45% of their starting temperature, and then to 300 K in a few ps. VASP, in r²SCAN+rVV10 without spin, then relaxed each glass's atoms and volume at 0 K. Springs kept the hot anions from pairing. So fast a quench leaves more disorder than a real glass has, and the composition may really crystallise or unmix.", "cell": "Number 6 of 6. One cell's values scatter about the glass's.", "atoms_in_the_cell": {"Bi": 5, "O": 67, "Ta": 11, "Te": 16}, "structure": {"method": "A learned potential's quench, last relaxed in r²SCAN+rVV10 by our DFT code.", "cubic_cell_side_angstrom": 11.556, "positions_angstrom": {"Bi": [[4.18, 3.41, 6.02], [5.03, 8.78, 2.62], [5.24, 4.99, 1.31], [3.86, 1.74, 11.37], [2.64, 8.55, 6.44]], "O": [[1.4, 7.1, 2.95], [3.44, 7.57, 10.61], [5.42, 5.69, 5.51], [5.76, 10.67, 3.44], [9.7, 10.22, 6.62], [11.19, 0.55, 2.08], [1.11, 1.75, 8.25], [3.82, 8.17, 4.28], [4.26, 7.61, 7.71], [4.43, 0.63, 1.7], [4.55, 4.66, 7.69], [6.27, 4.49, 3.11], [7.54, 6.66, 0.89], [6.21, 1.8, 4.09], [2.06, 0.63, 10.52], [1.57, 8.29, 8.52], [0.6, 3.46, 10.38], [7.13, 5.04, 8.08], [10.56, 0.65, 4.91], [1.93, 1.7, 1.19], [3.7, 3.48, 1.41], [5.68, 0.23, 9.19], [9.46, 7.41, 5.63], [8.13, 1.24, 8.13], [0.3, 8.52, 5.89], [9.22, 3.5, 6.98], [10.34, 9.61, 3.83], [3.1, 1.75, 3.82], [6.87, 2.84, 9.96], [2.96, 10.9, 8.4], [8.52, 0.79, 2.82], [1.27, 10.87, 4.22], [3.59, 11.14, 5.53], [0.56, 2.54, 3.56], [6.93, 11.21, 0.94], [11.27, 6.54, 9.75], [4.2, 6.38, 2.42], [6.67, 2.85, 6.58], [9.69, 3.15, 4.47], [3.08, 9.29, 1.63], [11.46, 4.38, 8.05], [7.93, 9.2, 5.0], [6.08, 8.67, 11.19], [8.74, 9.31, 11.38], [2.09, 5.5, 9.3], [2.32, 6.59, 5.72], [6.44, 2.36, 1.13], [2.78, 4.52, 3.87], [8.01, 9.4, 2.39], [6.91, 7.21, 3.64], [9.19, 3.84, 9.59], [5.82, 6.84, 9.46], [2.25, 3.65, 6.85], [1.0, 4.38, 1.67], [0.8, 10.44, 0.36], [0.87, 11.04, 6.78], [6.96, 7.43, 6.86], [6.37, 0.04, 6.22], [1.06, 7.78, 0.21], [10.03, 3.07, 1.83], [10.31, 5.17, 0.21], [8.79, 1.29, 11.31], [3.32, 3.09, 9.68], [7.41, 9.86, 8.21], [10.92, 5.31, 5.43], [9.62, 7.89, 7.97], [4.15, 1.57, 7.24]], "Ta": [[10.21, 1.64, 3.29], [5.6, 6.17, 7.57], [1.89, 3.58, 8.7], [6.05, 0.64, 2.45], [8.31, 8.76, 6.86], [2.84, 6.49, 3.88], [1.54, 7.16, 9.94], [2.18, 3.09, 2.73], [11.09, 10.43, 5.43], [10.87, 4.67, 9.88], [7.81, 3.32, 8.27]], "Te": [[0.51, 0.77, 0.31], [8.73, 10.75, 1.22], [4.78, 8.44, 9.68], [8.92, 8.28, 3.66], [1.26, 8.97, 1.68], [10.87, 3.54, 6.03], [2.1, 0.71, 5.15], [7.39, 1.43, 5.52], [7.91, 2.89, 0.06], [7.0, 5.55, 4.47], [10.77, 4.81, 1.97], [1.21, 11.5, 8.75], [7.75, 7.68, 10.95], [10.98, 7.01, 6.76], [7.51, 11.46, 9.32], [4.65, 11.34, 7.26]]}}, "density": {"method": "The volume that VASP's r²SCAN+rVV10 gave after the learned potential's quench.", "known_error": "It was 4% from the measured density (root mean square) in 45 oxide glasses and dense films.", "g_per_cm3": 6.62}, "thermal_conductivity": {"method": "Calculated by the harmonic theory of Allen and Feldman, in r²SCAN+rVV10 without spin, by our plane-wave PAW DFT code. That relaxed the cell's atoms again at its volume, to 0.003 eV/Å, and found its force constants by perturbation theory, at 500 eV and Γ. They were interpolated to 4×4×4 wavevectors, with the long-ranged forces of the Born charges. A mode's diffusivity sums its couplings to the others by the heat flux, and we gave that sum's delta function a Gaussian's standard deviation of 0.95 meV, which is four spacings of the lower half of the modes. The modes have Bose–Einstein statistics, and the structure is frozen at every temperature. Anharmonicity, the long free paths of sound waves, any electrons' heat and a film's interfaces are left out.", "known_error": "It usually reads low, and it failed its check on films. For about 55 bulk oxide glasses at room temperature, it gave a median 0.8 of the measured value, and 0.65 to 1.1 for eight in ten. About a quarter of those were measured as diffusivities, which we multiplied by our own heat capacities. For 19 oxide and nitride films the median was 0.8 too, but that range was 0.5 to 1.6, and it predicted the changes between one laboratory's films no better than assuming none. In–Zn and In–Ga–Zn oxides read 0.45 to 0.75, and no oxide of Hf or Zr could be checked. Other temperatures are nearly unchecked, and the cold values can be much lower still, as Si₃N₄'s was at 100 K.", "at_300_k_w_per_m_k": 0.516, "along_x_y_and_z_at_300_k_w_per_m_k": [0.469, 0.538, 0.54], "by_temperature_w_per_m_k": {"100 K": 0.273, "150 K": 0.362, "200 K": 0.429, "250 K": 0.479, "300 K": 0.516, "400 K": 0.564, "500 K": 0.592, "600 K": 0.609}}, "dielectric_response": {"method": "Perturbation theory in r²SCAN+rVV10 by our DFT code, on a shifted 2×2×2 mesh, with the ions' part from the harmonic modes at Γ. One soft mode can dominate that part in a cell.", "known_error": "These weren't themselves checked against measurements. In 356 oxide cells both constants were a median 2% above those of a method in VASP, whose static constant erred by about 25% against measured oxides. That one was 1.6 to 1.8 times too high for five of nine films with much La or Zr, and only 0.4 to 0.6 of the four highest measured constants, those of Nb₂O₅, SrTa₂O₆, LaLuO₃ and a bismuth borate.", "electronic_dielectric_constant": 4.42, "static_dielectric_constant": 21.1, "mean_born_charges_e": {"Bi": 4.38, "O": -2.35, "Ta": 6.28, "Te": 4.14}}, "run_times": ["r²SCAN+rVV10 relaxation, perturbation theory with a field and Allen–Feldman sums in our DFT code (99 atoms): 700 s on 16 vCPUs (AMD EPYC)."]}